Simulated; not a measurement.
{"formula": "NaMnPaS4", "space_group": "Imma", "property": "Bader charges", "method": {"name": "r²SCAN, with Bader's analysis of the density", "program": "our DFT code", "known_error": "In our tests on over 100 crystals, our DFT code's and VASP's mean charges of an element differed by 0.01 e in the median, and by about 0.3 e at most, in perchlorates, where our DFT code's match a calculation with all the electrons."}, "notes": ["A Bader charge is not an oxidation state: in a salt it's usually smaller, and in an alloy it also counts how the atoms share the space.", "Our own script averages the atoms' charges, and gives any maximum of the density on a bond between two like atoms of a non-metal or metalloid to those atoms.", "The values leave out spin–orbit coupling.", "The remaining notes are on the crystal's structure and ground state.", "Few compounds of Pa have been made, so a missing competing phase is likelier than usual.", "With spin–orbit coupling a gap in r²SCAN is usually too narrow, so it needn't be nearer the real one than the gap without.", "r²SCAN can choose the wrong magnetic order, or give one to a crystal that really has none."], "caution": "The crystal's structure or ground state is in some doubt; see the notes after the results.", "structure": {"cell": {"a": 7.739, "b": 8.389, "c": 10.373}, "sites": [["Na", "4e", 0, 0.25, 0.6612], ["Mn", "4c", 0.25, 0.25, 0.25], ["Pa", "4a", 0, 0, 0], ["S", "8h", 0, 0.0477, 0.2472], ["S", "8i", 0.2186, 0.25, 0.9938]], "relaxed_in": "r²SCAN", "starting_structure": "a calculated one from the Alexandria database"}, "values": {"mean_charges_e": {"Na": 0.86, "Mn": 1.3, "Pa": 2.36, "S": -1.13}, "mean_basin_volumes_Å3": {"Na": 9.8, "Mn": 11.8, "Pa": 19.1, "S": 31.8}}, "ground_state": {"method": "r²SCAN", "program": "our DFT code", "energy_above_hull_meV_per_atom": 43, "magnetic_order": "antiferromagnetic"}, "notes_on_the_results": {"notes": ["The remaining notes are on the crystal's structure and ground state.", "Without a U, the gap in r²SCAN of a compound with moments on an open d shell can be several times too narrow."]}, "run_times": {"this_property": ["Our DFT code, r²SCAN single point with Bader charges (28 atoms, 64 k-points, spin-polarised): 43 s on 16 vCPUs (Intel Xeon)."]}}